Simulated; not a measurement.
{"step": "CH3NH* → CH3N* + H*", "face": "β-Mo₂N(001)", "about": "Part of a network of reactions for the thermal atomic layer deposition of Mo2N on itself. The slab was cut from the crystal at rev-vdW-DF2's lattice (a = 4.244, c = 7.987 Å), and is 10.3 Å thick, with its lowest 67% of atoms held and Mo and N outermost. In rev-vdW-DF2 it had the lowest surface energy of 12 endings with the film's own formula, of 8 low-index faces that aren't polar, each in its smallest cell. In rev-vdW-DF2's tests of this slab with Cl, CO and an adatom, a finer k-mesh than the energies' moved an energy of adsorption by up to 0.03 eV (1.3%), a wider cell (where the site was the same) by 0.01 eV (0.4%), and more held layers by 0.01 eV (0.6%), where the percentages are of those energies' mean size. In rev-vdW-DF2 3.5% of the bulk crystal's phonon modes are imaginary, down to 125i cm⁻¹, so it may distort, though this slab didn't. By that functional's static energies this ending would take up more N wherever the film is stable, so a lone fragment here binds to a face that would probably be partly covered. Vibrations are taken on a rigid slab, so by the reduced mass the stretch of a bond to one of its N, other than H's, can be a quarter or more too low. The film is taken to be this form of the crystal, though it may grow in another, or be amorphous.", "method": "Plane-wave PAW DFT in our DFT code. rev-vdW-DF2 made the structures and vibrations, from starts that learned potentials proposed, and r²SCAN+rVV10, optB88-vdW and RPBE are single points on those structures. optB88-vdW is close kin to rev-vdW-DF2, so their agreement shows little, and RPBE has no dispersion, so it binds large fragments too weakly. A star marks what is adsorbed. Each fragment is alone in its cell on a clean face, where a film that grows is crowded and rough. Energies are electronic, with no zero-point energy unless they say so. The slab is Mo72N36, with its lowest 72 atoms held, in a cell of 1.08 nm² by 27.5 Å, with a dipole correction. Its k-mesh is 2×2 shifted for structures and 3×3 shifted for energies, which are extrapolated from a Gaussian smearing of 0.2 eV. Each energy had a search for lower electronic states. rev-vdW-DF2's also tested for a magnet, and the other methods have spin only where it found one. Wavenumbers are with the slab held still, so by the reduced mass the stretch of a bond to one of its atoms is too low, by up to about half where that atom is much the lighter. Reactants and products are each at their lowest found, and apart, from runs that aren't among those timed here. Atoms count as bonded within 1.22 times the sum of their covalent radii plus 0.1 Å, and hollows of different stacking aren't told apart.", "search": "The learned potential PET-MAD began 18 scans and 40 guesses with the bonds half made, and refined the lowest, which it also tried at 24 other places. Another learned potential climbed from 32 copies of the lowest tops. DFT tried 4 of the lowest paths, and a lower one may exist. Moves between sites and conformers are taken to be faster than the step. One calculator jumped between all these structures, which is the likely cause of any warning on its trajectory's energy.", "known_errors": ["Against 15 barriers of small molecules on Ru, Rh, Ir and NiAl, derived from measurements (three are those of functionals that match molecular beams, one of them RPBE), the mean absolute error was 0.41 eV (46% of the mean size) in rev-vdW-DF2, 0.50 (55%) in r²SCAN+rVV10, 0.35 (39%) in optB88-vdW and 0.16 (18%) in RPBE. On average rev-vdW-DF2 put the 7 from the gas 0.56 eV (77%) too low, the 5 splittings on the surface 0.29 eV (31%) too low and the 3 recombinations 0.28 eV (22%) too high. In rev-vdW-DF2, 29 differences between them of over 0.2 eV (0.87 on average) were 58% off, and 86% had the right sign. So rev-vdW-DF2 missed our pass mark (0.2 eV and 25%, with differences under 50% off and 85% right in sign). RPBE met it. Trends between faces are barely tested. No measured case had a halogen, a precursor or a large ligand, or was on Mo or a silicide.", "A random 162 steps were searched again on PET-MAD alone, about three times as hard and from another seed. In rev-vdW-DF2 its top was over 0.1 eV lower (about 14% of a typical barrier) in 24, and that much higher in 11. Only 10 of the lower ones were converged saddles that lead to the products, and those were at most 0.5 eV lower.", "As a test of the program alone, VASP made r²SCAN+rVV10 single points on the same structures for 1099 steps of smaller fragments without spin. Its barriers differed from our DFT code's by a mean 0.004 eV (0.6% of their mean size), and by at most 0.03."], "outcome": "The top is a saddle that was converged on DFT's forces, with a negative curvature along its mode. DFT relaxations from its two sides gave the structures before and after it. Those could stop at 0.05 eV/Å, so either may be a shelf and no true minimum.", "top_above_the_reactants_eV": {"rev-vdW-DF2": 1.13, "r²SCAN+rVV10": 1.28, "optB88-vdW": 1.17, "RPBE": 1.25, "range": "0.15 eV, 12% of their mean size (0.15 eV without RPBE)"}, "reaction_energy_eV": {"rev-vdW-DF2": -0.25, "r²SCAN+rVV10": -0.08, "optB88-vdW": -0.18, "RPBE": -0.09, "range": "0.17 eV, 113% of their mean size (0.17 eV without RPBE)", "signs": "agree"}, "rates": {"about": "By transition-state theory, at kT/h over the highest in free energy of the top and the two sides, with no tunnelling, diffusion or count of equivalent paths. Where two fragments meet, a constant is per site, and is to be multiplied by both coverages. The adsorbate's atoms vibrate harmonically on a rigid slab, with imaginary modes and those under 50 cm⁻¹ raised to that, which understates the entropy of what is loosely bound.", "°C": [200, 300, 400], "forward": {"rev-vdW-DF2_zero_point_change_to_the_top_eV": -0.16, "rev-vdW-DF2_prefactor_over_the_top_at_300_°C_per_s": "7.3e+12", "log10_rate_constant_per_s": {"rev-vdW-DF2": [2.5, 4.4, 5.7], "r²SCAN+rVV10": [0.9, 3.1, 4.6], "optB88-vdW": [2.0, 4.0, 5.3], "RPBE": [1.2, 3.3, 4.8], "range": [1.6, 1.3, 1.1], "range_without_RPBE": [1.6, 1.3, 1.1]}}, "backward": {"rev-vdW-DF2_zero_point_change_to_the_top_eV": 0.05, "rev-vdW-DF2_prefactor_over_the_top_at_300_°C_per_s": "2.2e+12", "log10_rate_constant_per_s": {"rev-vdW-DF2": [-3.0, -0.3, 1.6], "r²SCAN+rVV10": [-2.7, -0.1, 1.7], "optB88-vdW": [-2.7, -0.1, 1.8], "RPBE": [-2.6, 0.0, 1.9], "range": [0.4, 0.3, 0.3], "range_without_RPBE": [0.3, 0.2, 0.2]}}}, "in_rev-vdW-DF2": {"apart": {"CH3NH*": "N to 2 Mo", "CH3N*": "N to 4 Mo", "H*": "H to 4 Mo"}, "along_the_path": {"before": {"eV_against_the_top_on_the_structures_mesh": -0.32, "parting_N5–H6_Å": 1.04, "bonded": "N to 2 Mo"}, "top": {"eV_against_the_top_on_the_structures_mesh": 0.0, "parting_N5–H6_Å": 1.34, "bonded": "N to 3 Mo; H to 1 Mo"}, "after": {"eV_against_the_top_on_the_structures_mesh": -1.22, "parting_N5–H6_Å": 2.68, "bonded": "N to 4 Mo; H to 1 Mo"}}, "at_the_top": {"bonds_to_the_slab_Å": {"N5–Mo(s)": [2.23, 2.29, 2.29], "H6–Mo(s)": [1.8]}, "own_bonds_Å": {"C1–H2": 1.1, "C1–H3": 1.1, "C1–H4": 1.1, "C1–N5": 1.49, "N5–H6": 1.34}, "bader_charge_e": -0.74, "bader_charges_e": {"C1": 0.29, "H2": 0.01, "H3": 0.01, "H4": 0.0, "N5": -1.08, "H6": 0.02}, "work_function_eV": {"clean": 4.15, "with_it": 3.84}, "d_band_centre_of_the_bonded_atoms_when_clean_eV": -0.32, "largest_move_of_a_slab_atom_Å": 0.23, "wavenumbers_cm-1": "988i 122 142 194 291 327 457 765 965 1081 1084 1386 1414 1431 1771 2893 2960 2967", "structure_Å": "C1 0.00 0.00 2.44; H2 0.88 -0.39 2.97; H3 -0.38 0.89 2.97; H4 -0.78 -0.77 2.46; N5 0.33 0.32 1.02; H6 1.24 1.22 1.42; Mo(s) 1.60 1.59 -0.31; Mo(s) -1.21 1.48 -0.23; Mo(s) 1.47 -1.22 -0.23"}}, "run_times": ["a search for a fragment's poses with the learned potential PET-MAD (114 atoms): 293 s on 16 vCPUs (AMD EPYC).", "a search for a step's saddles with the learned potential PET-MAD (114 atoms): 462 s on 16 vCPUs (AMD EPYC).", "rev-vdW-DF2 search for a saddle and its ends in our DFT code, with the learned potential PET-MAD choosing the steps, 2 runs (114 atoms): 1,256 to 1,593 s each on 16 vCPUs (AMD EPYC, Intel Xeon).", "rev-vdW-DF2 relaxation of a slab in our DFT code (108 atoms): 56 s on 16 vCPUs (AMD EPYC).", "rev-vdW-DF2 single point on a slab in our DFT code, with a search for lower electronic states, 3 runs (108 to 114 atoms): 31 to 1,487 s each on 16 vCPUs (AMD EPYC, Intel Xeon).", "r²SCAN+rVV10 single point on a slab in our DFT code, with a search for lower electronic states, 2 runs (108 to 114 atoms): 227 to 345 s each on 16 vCPUs (AMD EPYC).", "optB88-vdW single point on a slab in our DFT code, with a search for lower electronic states, 2 runs (108 to 114 atoms): 95 to 294 s each on 16 vCPUs (Intel Xeon).", "RPBE single point on a slab in our DFT code, with a search for lower electronic states, 2 runs (108 to 114 atoms): 81 to 122 s each on 16 vCPUs (Intel Xeon).", "searches for saddles and their ends with a learned potential, and not DFT (114 atoms): 21 s on one shared H100.", "rev-vdW-DF2 force constants of an adsorbate by finite differences in our DFT code (114 atoms): 1,045 s on 16 vCPUs (Intel Xeon)."]}